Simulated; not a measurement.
{"formula": "C24H26CuO4", "space_group": "P-1", "property": "effective masses", "method": {"name": "r²SCAN+rVV10 without spin–orbit coupling or phonons, as the bare bands' conductivity masses, averaged over each edge's carriers at 300 K", "program": "The DFT code and BoltzTraP2 26.3.1"}, "notes": ["A carrier's mass is the harmonic mean over directions.", "The distance to the next band is the least at one k-point, among the states within 0.1 eV of the edge.", "A density-of-states mass is that of one band with both spins which would hold as many carriers.", "The moments are held in their order, which a real crystal may have lost at 300 K. Another order, even of nearly the same energy, can halve or double a heavy mass.", "Values are capped at 50 mₑ. A heavier mass is only rough, and the interpolation's noise can make it far too light.", "Coordinates of k are in the reciprocal axes of the conventional cell.", "The remaining notes are on the crystal's structure and ground state.", "r²SCAN binds monovalent Cu in oxides too weakly against divalent Cu and the metal, by about 0.1 eV for each Cu atom in our test against measurement. So it makes Cu₂O unstable against CuO and Cu, though the real one is stable.", "Without a U, the gap in r²SCAN+rVV10 of a compound with moments on an open d shell can be several times too narrow.", "r²SCAN+rVV10 can choose the wrong magnetic order, or give one to a crystal that really has none."], "caution": "Some of these results are doubtful; see the notes after them.", "structure": {"cell": {"a": 4.783, "b": 9.755, "c": 11.566, "alpha": 112.25, "beta": 99.4, "gamma": 97.11}, "sites": [["Cu", "1a", 0, 0, 0], ["H", "2i", 0.0433, 0.2993, 0.2823], ["H", "2i", 0.0578, 0.3338, 0.1467], ["H", "2i", 0.0948, 0.8486, 0.2957], ["H", "2i", 0.1663, 0.5871, 0.1925], ["H", "2i", 0.1251, 0.9376, 0.7136], ["H", "2i", 0.22, 0.092, 0.5469], ["H", "2i", 0.1744, 0.7241, 0.0561], ["H", "2i", 0.2068, 0.7715, 0.6081], ["H", "2i", 0.3073, 0.5656, 0.9666], ["H", "2i", 0.4053, 0.5588, 0.6095], ["H", "2i", 0.4645, 0.2967, 0.5002], ["H", "2i", 0.4394, 0.9492, 0.6517], ["H", "2i", 0.48, 0.3013, 0.8806], ["C", "2i", 0.0109, 0.2393, 0.6807], ["C", "2i", 0.0263, 0.6128, 0.2595], ["C", "2i", 0.0786, 0.6651, 0.786], ["C", "2i", 0.1136, 0.5042, 0.7163], ["C", "2i", 0.1877, 0.2064, 0.5937], ["C", "2i", 0.2898, 0.4693, 0.6283], ["C", "2i", 0.3248, 0.3218, 0.5671], ["C", "2i", 0.3034, 0.8817, 0.6857], ["C", "2i", 0.3647, 0.7761, 0.8549], ["C", "2i", 0.3709, 0.685, 0.0321], ["C", "2i", 0.4869, 0.222, 0.0282], ["C", "2i", 0.48, 0.8723, 0.8015], ["O", "2i", 0.2366, 0.1434, 0.9638], ["O", "2i", 0.2726, 0.0385, 0.1538]], "relaxed_in": "r²SCAN+rVV10", "starting_structure": "a measured one from the Crystallography Open Database"}, "values": {"electron_mass_mₑ": "over 50", "electron_masses_by_direction_mₑ": {"at 27° from [110]": "over 50", "at 13° from [1−10]": "over 50", "at 8° from the normal to the ab plane": "over 50"}, "electron_density_of_states_mass_mₑ": 13, "effective_density_of_conduction_states_at_300_K_per_cm3": 1.2e+21, "conduction_bottom_at": "zone-boundary point k = (0, 0, 0.5)", "distance_to_the_next_conduction_band_of_its_spin_eV": 0.89, "distance_to_the_conduction_bottom_of_the_other_spin_eV": 0.9, "hole_mass_mₑ": "over 50", "hole_masses_by_direction_mₑ": {"at 17° from the normal to the bc plane": 34, "at 15° from b": "over 50", "at 9° from the normal to the ab plane": "over 50"}, "hole_density_of_states_mass_mₑ": 11, "effective_density_of_valence_states_at_300_K_per_cm3": 8.6e+20, "valence_top_at": "zone-boundary point k = (−0.5, 0.5, 0.5)", "distance_to_the_next_valence_band_of_its_spin_eV": 0.35, "distance_to_the_valence_top_of_the_other_spin_eV": 0.27}, "ground_state": {"method": "r²SCAN+rVV10", "program": "dft", "energy_above_hull_meV_per_atom": 160, "magnetic_order": "ferromagnetic", "kind_of_order_is_decided_in_this_method": false}, "notes_on_the_results": {"notes": ["Electrons, whose edge lies at the zone-boundary point k = (0, 0, 0.5): 65 mₑ at 27° from [110], 480 at 13° from [1−10] and 2200 at 8° from the normal to the ab plane, with a harmonic mean of 170. Their density-of-states mass, that of one band with both spins which would hold as many carriers as all their valleys do, is 12.9 mₑ. At the edge's own wavevector, the next band of its spin lies 1.04 eV higher. Among the states within 0.1 eV of the edge, that vertical distance falls to about 0.89 eV. The other spin's edge lies about 0.90 eV higher.", "Holes, whose edge lies at the zone-boundary point k = (−0.5, 0.5, 0.5): 34.0 mₑ at 17° from the normal to the bc plane, 160 at 15° from b and 650 at 9° from the normal to the ab plane, with a harmonic mean of 81. Their density-of-states mass, that of one band with both spins which would hold as many carriers as all their valleys do, is 10.6 mₑ. At the edge's own wavevector, the next band of its spin lies 0.51 eV lower. Among the states within 0.1 eV of the edge, that vertical distance falls to about 0.35 eV. The other spin's edge lies about 0.27 eV lower.", "HSE06 puts the conduction bottom at zone-boundary point k = (0, 0.5, 0), so the electrons' masses may differ from these.", "HSE06 puts the valence top at zone-boundary point k = (0, 0.5, 0), so the holes' masses may differ from these.", "The gap of these bands, 1.75 eV, is well under HSE06's, 3.65, but HSE06 can overstate the gaps of such compounds, so either may be the nearer.", "The remaining notes are on the crystal's structure and ground state.", "Its volume ends 8% smaller than in the measured structure from which it began. The calculation leaves out thermal and zero-point expansion.", "The magnetic order is undecided, since the lowest states are too close to rank with confidence."], "on_the_method": {"known_error": "We have no test on magnets or on crystals of molecules or on bands as narrow as its electrons' and holes', whose masses depend strongly on the functional, and whose real carriers often hop as small polarons."}}, "run_times": {"this_property": ["r²SCAN+rVV10 single point with band energies, 4 runs (55 atoms, 96 k-points, spin-polarised): from 57 s (bands at 68 k-points) to 83 s (bands at 320 k-points) on 16 vCPUs (AMD EPYC), summing to 4.7 min.", "BoltzTraP2, band interpolation and Boltzmann transport (55 atoms, 4 bands, 114 irreducible k-points): 3 s on 4 vCPUs (Intel Xeon).", "Together these used 75 vCPU-minutes."]}}